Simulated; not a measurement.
{"formula": "BiI3", "space_group": "P-31m", "property": "point defect", "of": {"defect": "La on Bi's site"}, "method": {"name": "HSE06 supercell at one k-point, with the atoms held where r²SCAN+rVV10 left them after a search in PBEsol, and corrected for its size", "program": "VASP 6.6.1, with our DFT code for the band gap and the permittivities, and pydefect 0.10.1 for the correction"}, "notes": ["Charges from +2 to −2 were calculated, in a supercell of 48 atoms whose images lie 13.0 Å apart. There, at one mean-value k-point, away from Γ, VASP relaxed 15 defect structures with PBEsol, and then, with r²SCAN+rVV10, the best at each charge that the defect held. A relaxation stops, often at its first step in the second functional, once it is predicted to gain under 4 meV more in the first or 8 meV in the second, and that gain is counted. One that runs out of steps may have up to 50 meV left. The size correction (after Kumagai and Oba) uses a static permittivity of 6.0 to 17.3 by axis.", "An electron that might trap itself beside it wasn't sought.", "The remaining notes are on the crystal's structure and ground state.", "Without spin–orbit coupling, the gap in r²SCAN+rVV10 of a compound of Pb, Bi or Po can be far wider than the real one, as it is in PbTe and Bi₂Te₃.", "With spin–orbit coupling a gap in r²SCAN+rVV10 is usually too narrow, so it needn't be nearer the real one than the gap without."], "caution": "Some of these results are doubtful; see the notes after them.", "values": {"stable_charges": null, "transition_levels": null}, "structure": {"cell": {"a": 7.532, "c": 7.001}, "sites": [["Bi", "2c", "1/3", "2/3", 0], ["I", "6k", 0.3336, 0, 0.2572]], "relaxed_in": "r²SCAN+rVV10", "starting_structure": "a calculated one from the Materials Project"}, "ground_state": {"method": "r²SCAN+rVV10", "program": "our DFT code", "energy_above_hull_meV_per_atom": 0, "magnetic_order": "none"}, "notes_on_the_results": {"notes": ["VASP then ran HSE06 on four of the defect's structures and on the perfect cell, with the atoms held. Those are the states that were stable in r²SCAN or might become so, with any other spin that lay lowest in PBEsol but that neither of the two could hold, and the hybrid hasn't tested any other charge. The valence-band top is the perfect cell's highest level, moved by r²SCAN's step from its k-point to the true top, and the gap of 2.9 eV is HSE06's by our DFT code. These values leave out spin–orbit coupling, which narrows the ground state's gap by 1.29 eV.", "Its levels in HSE06 aren't settled, since the study in r²SCAN, with self-interaction taken out, traps a hole on it, and the hybrid binds it less than that study does, and by under 0.6 eV if at all, on a structure from that study.", "Counting from the valence-band top, the study from r²SCAN+rVV10's energies, in the same gap, has (+1/0) at 0.36 eV; (0/−2) at 2.77 eV. That study's energy at a charge of +1 isn't plain r²SCAN's, whose self-interaction tends to spread a carrier. The trapped hole's energy is taken from its orbital, as calculated in the same structure without that carrier. Not all of that study's levels are settled.", "These further numbers aren't settled. By HSE06's own states, at +1, 0, −1 and −2, (+1/0) lies 0.03 eV above the valence-band top, and (0/−2) lies 0.07 eV below the conduction-band bottom."], "on_the_method": {"known_error": "This sort of defect wasn't checked systematically, but donors' levels deeper than 0.1 eV were 0.3 eV from measured ones on average, and anion vacancies' 0.5 eV."}}, "run_times": {"this_property": ["Our DFT code, r²SCAN single point, 2 runs (8 atoms): 8 s (36 k-points) and 12 s (150 k-points) on 4 vCPUs (AMD EPYC).", "Our DFT code, r²SCAN single point with band energies, 3 runs (8 atoms, 36 k-points): from 8 s (bands at 3 k-points) to 15 s (bands at 38 k-points) on 4 vCPUs (AMD EPYC), summing to 34 s.", "Our DFT code, HSE06 single point (8 atoms, 36 k-points): 43 s on 16 vCPUs (AMD EPYC).", "Our DFT code, r²SCAN single point with band energies (8 atoms, 4×4×4 k-mesh, bands at 4 k-points): 11 s on 4 vCPUs (AMD EPYC).", "Our DFT code, r²SCAN DFPT Γ-point phonons, permittivity and Born charges with their ground state (8 atoms, 4×4×4 k-mesh, further k-points of its own for the field's response): 37 s on 16 vCPUs (AMD EPYC).", "pydefect, finite-size charge corrections, 21 runs: 2 to 5 s each on 4 vCPUs, summing to 59 s.", "Its runs, timed or not, include those on the perfect crystal, and the semilocal search for the defect's structures."]}}